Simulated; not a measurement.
{"formula": "Ho3Tl5", "space_group": "Cmcm", "property": "electric field gradients and quadrupole couplings", "method": {"name": "r²SCAN", "program": "our DFT code", "known_error": "In our tests on 74 crystals, 83 quadrupole couplings of various elements lay typically 10% from the measured ones, and within 25% four times in five, though small ones can be far off."}, "notes": ["The gradients are for atoms at rest. Vzz is the tensor's principal value of largest size. A site's number counts its element's sites in the structure's order.", "Spin–orbit coupling is left out, which can move the gradients at and beside Tl. In our tests it moved some heavy elements' by next to nothing, and Bi's in Bi₂Se₃ by over half.", "We haven't compared a gradient at Tl1, Tl2 and Tl3 with measurement, so the known error doesn't cover it.", "In our tests on five metals of lanthanides with 4f in the core, each relaxed in both codes, our DFT code's and VASP's gradients at atoms other than the lanthanide and Pt differed by up to a quarter, and small ones and their asymmetries by more.", "The remaining notes are on the crystal's structure and ground state.", "Ho is calculated as trivalent, with its 4f electrons held in the core, so their moment and levels are left out. Its PAW file is pslibrary's, regenerated with an added f projector that was set by agreement with VASP.", "The ground state's values with spin–orbit coupling are our DFT code's without it, plus the changes that VASP finds in r²SCAN, since our DFT code can't add it with our PAW files that hold 4f electrons in the core."], "caution": "Some of these results are doubtful; see the notes after them.", "structure": {"cell": {"a": 9.955, "b": 8.057, "c": 10.424}, "sites": [["Ho", "4c", 0, 0.1147, 0.25], ["Ho", "8e", 0.2946, 0, 0], ["Tl", "4c", 0, 0.5032, 0.25], ["Tl", "8f", 0, 0.197, 0.5373], ["Tl", "8g", 0.2212, 0.7922, 0.25]], "relaxed_in": "r²SCAN", "starting_structure": "a calculated one from the Materials Project"}, "values": {"sites": {"Ho1": {"Vzz_1e21_V_per_m2": null}, "Ho2": {"Vzz_1e21_V_per_m2": null}, "Tl1": {"Vzz_1e21_V_per_m2": -22.9, "asymmetry": 0.09, "Vzz_axis": "along c"}, "Tl2": {"Vzz_1e21_V_per_m2": 14.9, "asymmetry": 0.05, "Vzz_axis": "at 21° to its shortest bond (to Ho)"}, "Tl3": {"Vzz_1e21_V_per_m2": 24.2, "asymmetry": 0.02, "Vzz_axis": "towards a neighbouring Tl"}}}, "ground_state": {"method": "r²SCAN", "program": "our DFT code", "energy_above_hull_meV_per_atom": 0, "magnetic_order_without_4f_moments": "none"}, "notes_on_the_results": {"notes": ["In 10²¹ V/m², Vzz comes out as −2.14 (asymmetry 0.89) at Ho1 and −3.81 (asymmetry 0.91) at Ho2. That isn't given as a value, since the 4f electrons are frozen as a round shell, which leaves out their own gradient.", "By Löwdin's projections, Tl1's p orbital along the axis of Vzz holds 0.75 electrons, and the two across it 0.61 each on average; Tl2's p orbital along the axis of Vzz holds 0.64 electrons, and the two across it 0.76 each on average; Tl3's p orbital along the axis of Vzz holds 0.60 electrons, and the two across it 0.78 each on average. These counts move charge from anions to cations, so they compare only between sites with like neighbours, and to about 0.03 electron. In our tests an imbalance of under 0.2 electron followed the gradient poorly.", "Where the asymmetry is near 1, Vzz's sign and axis say little."]}, "run_times": {"this_property": ["Our DFT code, r²SCAN single point with electric field gradients, 2 runs (16 atoms): 14 s (216 k-points) and 19 s (500 k-points) on 16 vCPUs (AMD EPYC).", "Our DFT code, r²SCAN single point (16 atoms, 216 k-points): 18 s on 16 vCPUs (AMD EPYC).", "Together these used 14 vCPU-minutes."]}}